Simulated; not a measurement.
{"formula": "HoPtSb", "space_group": "F-43m", "property": "band gap under pressure", "method": {"name": "r²SCAN, from cells of slightly less and more volume with the shape and atoms relaxed, at 0 K", "program": "our DFT code", "known_error": "In our tests of r²SCAN on nine mostly stiff crystals without moments, the gap's dE/d ln V was on average 1.0 eV from the measured one and its dE/dP 7 meV per GPa, though a soft crystal's error per GPa can be many times that; none of those tests used our PAW files with 4f in the core."}, "notes": ["With 4f held in the core, the band edges are those of the other electrons, and the real crystal may have a 4f level between them.", "The remaining notes are on the crystal's structure and ground state.", "Ho is calculated as trivalent, with its 4f electrons held in the core, so their moment and levels are left out. Its PAW file is pslibrary's, regenerated with an added f projector that was set by agreement with VASP.", "The ground state's band edges weren't searched for again with spin–orbit coupling, so its gap with that may be too wide. The ground state's two gaps alone don't show whether spin–orbit coupling has inverted the bands.", "With spin–orbit coupling a gap in r²SCAN is usually too narrow, unless the bands are inverted, so it needn't be nearer the real one than the gap without.", "The ground state's values with spin–orbit coupling are our DFT code's without it, plus the changes that VASP finds in r²SCAN, since our DFT code can't add it with our PAW files that hold 4f electrons in the core."], "caution": "Some of these results are doubtful; see the notes after them.", "structure": {"cell": {"a": 6.548}, "sites": [["Ho", "4a", 0, 0, 0], ["Pt", "4c", 0.25, 0.25, 0.25], ["Sb", "4b", 0.5, 0.5, 0.5]], "relaxed_in": "r²SCAN", "starting_structure": "a calculated one from the Materials Project"}, "values": {"gap_slope_with_pressure_meV_per_GPa": 72.3, "gap_slope_with_log_volume_eV": -8.08, "least_direct_gap_slope_with_log_volume_eV": -8.08, "hydrostatic_bulk_modulus_GPa": 112}, "ground_state": {"method": "r²SCAN", "program": "our DFT code", "energy_above_hull_meV_per_atom": 0, "band_gap_eV": 0.39, "band_gap_with_spin_orbit_eV": 0.15, "magnetic_order_without_4f_moments": "none"}, "notes_on_the_results": {"notes": ["With 1% less and more volume (steps of 0.01 in ln V), and the shape and atoms relaxed, the pressure changes by +1.14 and −1.09 GPa, which is a bulk modulus of 112 GPa.", "The r²SCAN gap changes by +82 meV when squeezed and by −80 meV when stretched, so dE/d ln V is −8.08 eV and dE/dP is 72.3 meV per GPa.", "The gap stays direct, so the least direct gap has nearly the same slope.", "Spin–orbit coupling more than halves the gap in r²SCAN, so these values, which leave it out, may be far off.", "The remaining notes are on the crystal's structure and ground state.", "Without spin–orbit coupling, a narrow gap in r²SCAN of a compound of Sb, Te, Hg or Tl can be too wide as well as too narrow."]}, "run_times": {"this_property": ["Our DFT code, r²SCAN relaxation in a fixed cell, 3 runs (3 atoms, 8×8×8 k-mesh, 1 step): 9 s each on 4 vCPUs (AMD EPYC), summing to 27 s.", "Our DFT code, r²SCAN single point with band energies, 3 runs (3 atoms, 7×7×7 k-mesh, bands at 32 k-points): 6 to 7 s each on 4 vCPUs (AMD EPYC), summing to 20 s.", "Together these used 3.1 vCPU-minutes."]}}